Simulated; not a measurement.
{"formula": "Ba2SrB2S6", "space_group": "C2/m", "property": "Seebeck coefficient against doping and temperature", "of": {"carriers": "holes"}, "method": {"name": "Boltzmann equation at a constant relaxation time, on r²SCAN's bands with spin–orbit coupling and without rVV10", "program": "The DFT code and BoltzTraP2 26.3.1", "known_error": "In our only tests with gaps over 1 eV in r²SCAN, on three oxides and TiCoSb, whose gaps reach 2.2 eV, it fell short of all 14 measured coefficients, typically by a third."}, "notes": ["BoltzTraP2 interpolated the bands from 293 k-points that symmetry leaves distinct, and misses further points near the edges by about 1 meV.", "Each mass is that of one parabolic band with as many holes and the same conductivity or Seebeck coefficient.", "While one sign of carrier conducts, the coefficient depends on how the relaxation time changes with energy, and not on its length. The second set of values has scattering in proportion to the density of states, which in doped crystals missed measurements by more, nearly always falling short, and sometimes had the wrong sign.", "The highest power factor is sought among the dopings of 10¹⁷ to 10²¹ per cm³ that give the coefficient the carriers' own sign, and leave the Fermi level within 0.5 eV of the gap.", "Doping only moves the Fermi level in the static crystal's bands, which is crude at 10²¹ per cm³. Phonon drag and polarons are left out, and whether the crystal can be so doped or so heated isn't calculated.", "The remaining notes are on the crystal's structure and ground state.", "The gap in r²SCAN+rVV10 is typically 20 to 30% too narrow, by our tests."], "caution": "Some of these results are doubtful; see the notes after them.", "structure": {"cell": {"a": 11.586, "b": 6.607, "c": 8.143, "beta": 118.77}, "sites": [["Ba", "4i", 0.2062, 0, 0.703], ["Sr", "2a", 0, 0, 0], ["B", "4i", 0.4599, 0, 0.2601], ["S", "4i", 0.2818, 0, 0.1521], ["S", "8j", 0.0513, 0.2636, 0.3135]], "relaxed_in": "r²SCAN+rVV10", "starting_structure": "a calculated one from the Alexandria database"}, "values": {"net_doping_per_cm3": [1e+18, 1e+19, 1e+20, 1e+21], "seebeck_coefficient_microvolt_per_K": {"300 K": [571, 374, 184, 56], "600 K": [659, 461, 266, 98], "900 K": [708, 510, 313, 130]}, "seebeck_coefficient_with_scattering_by_density_of_states_microvolt_per_K": {"300 K": [526, 330, 147, 25], "600 K": [612, 414, 221, 57], "900 K": [659, 461, 264, 84]}, "seebeck_coefficient_by_axis_microvolt_per_K": {"best conducting": {"300 K": [577, 379, 189, 54], "600 K": [660, 462, 267, 98], "900 K": [708, 510, 314, 131]}, "second": {"300 K": [562, 365, 177, 59], "600 K": [657, 459, 265, 97], "900 K": [706, 507, 311, 126]}, "third": {"300 K": [544, 346, 152, 85], "600 K": [646, 448, 258, 132], "900 K": [724, 526, 333, 168]}}, "conductivity_over_relaxation_time_1e18_per_ohm_m_s": {"300 K": [0.03, 0.3, 2.8, 23], "600 K": [0.026, 0.26, 2.5, 22], "900 K": [0.023, 0.23, 2.2, 20]}, "conductivity_over_relaxation_time_by_axis_1e18_per_ohm_m_s": {"best conducting": {"300 K": [0.059, 0.59, 5.8, 48], "600 K": [0.053, 0.53, 5.2, 45], "900 K": [0.047, 0.47, 4.7, 40]}, "second": {"300 K": [0.027, 0.26, 2.4, 21], "600 K": [0.022, 0.22, 2.2, 19], "900 K": [0.019, 0.19, 1.9, 17]}, "third": {"300 K": [0.003, 0.03, 0.26, 1.5], "600 K": [0.0022, 0.021, 0.2, 1.7], "900 K": [0.0019, 0.019, 0.19, 1.8]}}, "fermi_level_below_the_valence_band_top_eV": {"300 K": [-0.11, -0.05, 0.02, 0.17], "600 K": [-0.28, -0.16, -0.03, 0.16], "900 K": [-0.46, -0.28, -0.1, 0.13]}, "conductivity_mass_in_electron_masses": {"300 K": [0.95, 0.95, 1.0, 1.2], "600 K": [1.1, 1.1, 1.1, 1.3], "900 K": [1.2, 1.2, 1.3, 1.4]}, "seebeck_mass_in_electron_masses": {"300 K": [1.8, 1.8, 1.8, 1.9], "600 K": [1.8, 1.8, 1.8, 1.8], "900 K": [1.8, 1.8, 1.8, 1.7]}, "highest_power_factor_over_relaxation_time_1e10_W_per_m_K2_s": {"300 K": 9.9, "600 K": 24, "900 K": 35}, "doping_at_that_power_factor_per_cm3": {"300 K": 2e+20, "600 K": 4e+20, "900 K": 6e+20}, "seebeck_coefficient_at_that_power_factor_microvolt_per_K": {"300 K": 153, "600 K": 151, "900 K": 167}, "gap_of_these_bands_eV": 2.48}, "ground_state": {"method": "r²SCAN+rVV10", "program": "dft", "energy_above_hull_meV_per_atom": 43, "magnetic_order": "none"}, "notes_on_the_results": {"notes": ["The bands have a gap of 2.48 eV, against a gap of 2.48 eV without spin–orbit coupling.", "Within 0.3 eV of their top, the valence bands have maxima at a point near k = (0.14, 0, −0.22) (2 valleys). Here k is in the reciprocal axes of the conventional cell. Valleys with a barrier of under 15 meV between them count as one.", "The values without an axis are for grains of all orientations side by side. In so low a symmetry the axes are the conductivity's principal ones, which are found anew at each doping and temperature. It can conduct under 5% as well along the third as it does at best, so the coefficient there is of little use."]}, "run_times": {"this_property": ["r²SCAN single point, 2 runs (11 atoms): 7 s (36 k-points) and 18 s (144 k-points) on 4 vCPUs (AMD EPYC).", "r²SCAN single point with band energies (11 atoms, 36 k-points, bands at 86 k-points): 7 s on 16 vCPUs (AMD EPYC).", "r²SCAN single point with band energies, 2 runs (11 atoms, 36 k-points): 13 s (bands at 24 k-points) and 14 s (bands at 30 k-points) on 4 vCPUs (AMD EPYC).", "r²SCAN+SOC single point with band energies, 3 runs (11 atoms, 36 k-points): from 16 s (bands at 44 k-points) to 28 s (bands at 107 k-points) on 16 vCPUs, summing to 69 s.", "BoltzTraP2, band interpolation and Boltzmann transport (11 atoms, 10 bands, 293 irreducible k-points): 7 s on 4 vCPUs (AMD EPYC).", "BoltzTraP2, band interpolation and search for valleys (11 atoms, 10 bands, 293 irreducible k-points): 3 s on 4 vCPUs (AMD EPYC).", "Together these used 24 vCPU-minutes."]}}